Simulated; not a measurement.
{"formula": "NiAu2Zn4", "space_group": "I4/mmm", "property": "Bader charges", "method": {"name": "r²SCAN, with Bader's analysis of the density", "program": "our DFT code", "known_error": "In our tests on over 100 crystals, our DFT code's and VASP's mean charges of an element differed by 0.01 e in the median, and by about 0.3 e at most, in perchlorates, where our DFT code's match a calculation with all the electrons."}, "notes": ["A Bader charge is not an oxidation state: in a salt it's usually smaller, and in an alloy it also counts how the atoms share the space.", "Our own script averages the atoms' charges, and gives any maximum of the density on a bond between two like atoms of a non-metal or metalloid to those atoms.", "Electrons between the atoms, as in an electride, count as an atom's unless the density has a maximum there.", "The values leave out spin–orbit coupling."], "values": {"mean_charges_e": {"Ni": -0.38, "Au": -0.6, "Zn": 0.4}, "mean_basin_volumes_Å3": {"Ni": 13.6, "Au": 19.9, "Zn": 13.4}}, "structure": {"cell": {"a": 4.197, "c": 12.119}, "sites": [["Ni", "2a", 0, 0, 0], ["Au", "4e", 0, 0, 0.2416], ["Zn", "8g", 0, 0.5, 0.1047]], "relaxed_in": "r²SCAN", "starting_structure": "a calculated one from the Alexandria database"}, "ground_state": {"method": "r²SCAN", "program": "our DFT code", "energy_above_hull_meV_per_atom": 60, "magnetic_order": "none"}, "run_times": {"this_property": ["Our DFT code, r²SCAN single point with Bader charges (7 atoms, 800 k-points): 20 s on 4 vCPUs (AMD EPYC)."]}}